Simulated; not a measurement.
{"formula": "Sr2Zn4Ga", "space_group": "P2_1/m", "property": "plasma frequency and Fermi velocity", "method": {"name": "r²SCAN", "program": "The DFT code and BoltzTraP2 26.3.1", "known_error": "In our tests on 28 metals, its plasma frequencies missed the measured ones by 13% in the median and were mostly too high, most of all in the magnets Fe and FeSn, at 1.7 and 2.6 times the measured."}, "notes": ["BoltzTraP2 interpolated the bands from 3762 irreducible k-points. The sums over the Fermi surface are at 300 K, without spin–orbit coupling. The plasma frequency is Drude's, unscreened. All electrons are taken to have one mean free path λ, which isn't calculated. Correlations that make electrons heavier are left out."], "values": {"plasma_frequency_eV": 3.39, "rms_fermi_velocity_1e5_m_per_s": 4.73, "resistivity_times_mean_free_path_1e-16_ohm_m2": 21.9, "lowest_plasma_frequency_eV": 3.32, "highest_plasma_frequency_eV": 3.48, "resistivity_times_mean_free_path_along_best_axis_1e-16_ohm_m2": 20.3, "resistivity_times_mean_free_path_along_worst_axis_1e-16_ohm_m2": 23.9}, "structure": {"cell": {"a": 6.103, "b": 6.132, "c": 8.706, "beta": 106.02}, "sites": [["Sr", "2e", 0.1196, 0.25, 0.4019], ["Sr", "2e", 0.751, 0.25, 0.9796], ["Zn", "2e", 0.3011, 0.25, 0.0849], ["Zn", "2e", 0.6916, 0.25, 0.5946], ["Zn", "4f", 0.424, 0.5364, 0.6896], ["Ga", "2e", 0.1509, 0.25, 0.7807]], "relaxed_in": "r²SCAN", "starting_structure": "a calculated one from the Alexandria database"}, "ground_state": {"method": "r²SCAN", "program": "dft", "energy_above_hull_meV_per_atom": 48, "magnetic_order": "none"}, "notes_on_the_results": {"notes": ["The plasma frequency is 3.48 eV at 7° from the normal to the ab plane, 3.36 at 7° from a and 3.32 along b, with a root mean square of 3.39. On their own k-mesh, these sums have 0.44 states per eV and atom at the Fermi level.", "The resistivity times λ is 20.3 × 10⁻¹⁶ Ω m² along [101], 21.7 at 21° from [10−1] and 23.9 along b, with a harmonic mean of 21.9."]}, "run_times": {"this_property": ["r²SCAN single point with band energies, 10 runs (14 atoms, 160 k-points): from 16 s (bands at 74 k-points) to 1.9 min (bands at 1,881 k-points) on 16 vCPUs (Intel Xeon), summing to 8.7 min.", "BoltzTraP2, band interpolation and Boltzmann transport, 4 runs (14 atoms, 6 bands): from 3 s (74 irreducible k-points) to 14 s (1,328 irreducible k-points) on 4 vCPUs (AMD EPYC), summing to 24 s.", "BoltzTraP2, band interpolation and Boltzmann transport (14 atoms, 6 bands, 3,762 irreducible k-points): 46 s on 32 vCPUs (AMD EPYC).", "Together these used 2.7 vCPU-hours."]}}